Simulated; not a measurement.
{"subject": "A step of wet etching: the In–N bond of InF₂(H₂O)–NHIn(OH)₂(H₂O), attacked in water by HF with H₃O⁺, with 3 further water molecules", "context": "The cluster is a free molecule that stands for one site of InN, with no lattice to hold it. A metal starts with at most four neighbours here, fewer than it has in many solids, and so may react far more easily than its film. Its levels include its uptake of water, which is taken to be fast, so they aren't like for like with a nonmetal's. It can take up only the case's own few waters, which it shares with any second metal, so it may still have too few. The etchant is met in acidified HF. Clusters and etchants are crossed systematically, so this needn't be a workable etch, and one step's rate isn't a film's etch rate.", "cluster_smiles": "[OH][In]([OH])(<-[OH2])[NH:2][In:1](<-[OH2])([F])[F]", "etchant_smiles": "[FH:3].[OH3+]", "numbered_atoms": "1 is the centre, 2 leaves it, and 3 or an atom like it attacks. Protons on N, O, S and halogens are free to move, so the names are of the starting forms.", "total_charge": 1, "method": {"search": "A learned potential (OrbMol-v2), with a correction for the solvent that we fitted to DFT, searched at random for the complexes, intermediates and saddles, with protons passing directly or by way of the other molecules. It kept only paths on which the named etchant breaks the named bond, though a water may bind the centre too, and which leave the cluster's other bonds whole. So an attack by another of the molecules, on another bond or on a capping group may be faster. It also left out structures with a further bridge to a metal, which can be much lower. Most of that search ran on a quicker network that we taught to copy the potential, which then refined the lowest. A second search tried more of the waters on each metal, and other ways of sharing them and their protons, at the minima and saddles of the likelier paths, and a third did so again at those that then seemed to decide the barrier. DFT converged those that seemed clearly lower, and ωB97M-V chose among them. B3LYP-D4 binds each of a metal's ligands about 10 kJ/mol more weakly than ωB97M-V. That, and its liking for H₃O⁺, were then allowed for in choosing those forms, the paths and the side wells. All structures are closed shells, so no path by way of radicals, or of the solid's own electrons and holes, was searched.", "structures_and_vibrations": "B3LYP-D4 in PySCF, in a C-PCM continuum of water with SMD's radii (but at least 2 Å for metals), then converged the lowest candidates, followed each saddle downhill to both its ends by relaxations in short steps, and gave the vibrations, by differences of its forces. Its basis is def2-SVP on H to F, and def2-TZVP on heavier atoms without the main groups' f functions, with diffuse functions on N, chalcogens and halogens. Every structure, vibration and energy here is from DFT or beyond. ", "energies": "Final energies are single points by PySCF, in the def2-TZVPD basis with density fitting, in SMD's continuum of water at 25 °C, with SMD18's radii for Br and I and at least 2 Å for each metal. Elements past Kr have def2's scalar-relativistic core potentials, and there is no other relativity, no spin–orbit coupling and no counterpoise correction. The second continuum is C-PCM, with 1.2 times the van der Waals radii (1.32 Å for H, and at least 2.4 Å for metals) and no surface tensions. The values in a vacuum are on the same structures. There most ions with two or more negative charges don't bind their last electrons, which only the basis holds in. CCSD(T) is a composite estimate of its basis limit in a vacuum, with ωB97M-V's solvation energy added: Hartree–Fock in quadruple zeta, MP2's correlation extrapolated from triple and quadruple zeta (both by PySCF), and Psi4's DLPNO-CCSD(T) less its local MP2 in triple zeta, with its normal cut-offs, but for a tight one on pairs and looser ones on triples. The bases are jun-cc-pV(n+d)Z for H, B to F and Al to Cl, cc-pwCVnZ for the d block, and aug-cc-pwCVnZ less its highest diffuse shell for the heavier p block, with core potentials from Cu on. The d block's outer cores and the heavier p block's d shells are correlated, and other cores are frozen. On 14 small reactions of ours, the local approximation was 0.014 eV (0.6% of their mean size) from canonical CCSD(T) on average, and at most 0.04 eV (3%), and bound every complex a little too weakly.", "charges_and_bond_orders": "Charges, Wiberg's bond orders (both in intrinsic atomic orbitals) and frontier levels are ωB97M-V's in SMD. Atoms are numbered by their lines in that point's own structure, and angles are in degrees.", "free_energies": "A free energy adds to each method's energy the zero-point and thermal terms of a rigid rotor and harmonic oscillator, with Grimme's free-rotor entropy for soft modes, at 1 mol/L. Each state is the lowest arrangement that was found for it, with no symmetry number or entropy of conformers, so values are for one bond. Changes of conformer and of hydrogen bonds, the moves of protons away from an intermediate's centre or within the reactants' and products' complexes, and a metal's uptake of water are all taken to be fast.", "barriers_and_rates": "The barrier is the largest rise in free energy along the path, from the separate reactants, their complex, or any intermediate that is reached before that rise's top. B3LYP-D4, with estimated thermal terms, judges which minima off the path are so reached. But where such a minimum seemed deep enough to raise the barrier, and its way in lay within about 30 kJ/mol of that top, ωB97M-V at 25 °C settles it for all methods. Every method's barrier is along the path that is lowest by ωB97M-V, which needn't be its own lowest. Rates are Eyring's, with no tunnelling or recrossing. The continuum is that of pure water at 25 °C at every temperature, which is a rough stand-in for a hot or concentrated bath, and its own entropy is counted in the energy. Bringing molecules together costs a gas's entropy here, so a barrier from the separate reactants probably grows too fast with temperature, by roughly 15 kJ/mol in 100 K, and these rates give no reliable activation energy."}, "known_errors": "These calculations missed their check against measurements, in every method. On 31 measured rates of molecules in water, ωB97M-V's barriers are 13 kJ/mol (17%) off on average, which is over a hundredfold in rate. It orders 49 of 53 clearly different pairs of molecules' rates rightly, but its differences are about as far off as the measured ones are large. Against 19 etch rates of Si, Ge and their compounds, each taken as one site's barrier, it's 27 kJ/mol (30%) off, and orders only 16 of 21 clear pairs rightly, so it doesn't predict selectivities. Its 22 activation energies are 30 kJ/mol (51%) too low on average. No molecule tested an oxidation, fluoride's attack on Si, or any bond of Si or Ge but Si–O, and nothing tested HfO₂, ZrO₂, a low-k film or any III–V compound but AlN. For metals, ωB97M-V's barriers are 15 kJ/mol (29%) too low on average for eight exchanges on dissolved Al and Ga. Against nine etch rates of metals' oxides they are 44 (54%) too low, and order only 8 of 14 clear pairs rightly. In our own tests, three new searches in place of the one, with an earlier and less thorough way of following them up, moved 102 barriers by 4 kJ/mol (6%) on average, 13 of them by over 10, and by at most 26. Converging and vibrating the structures again in a triple-zeta basis on every atom moved 21 smaller cases' barriers by 1.2 kJ/mol (1.4%) on average, and by at most 4. The forces leave out the grid's response. Adding it, on a finer grid, moved 34 structures' free energies by 0.3 kJ/mol on average (0.4% of a typical barrier), and by at most 3.", "separate_reactants": {"about": "The zero of every level is the cluster alone at 1 mol/L, and the etchant together with its waters at 1 mol/L, each in the continuum. That leaves out the coming together of HF and H₃O⁺ from a dilute bath, whose free energy is +21 kJ/mol by ωB97M-V at 1 mol/L, from three waters round each. The cluster's form has NH₂(In)(In) and OH(In) in place of the named form's NH(In)(In) and OH₂(In), since none was found that is clearly lower by ωB97M-V. Its metal has taken up no more water there, so the other levels include any that it then binds.", "cluster": {"centre": "In6", "centre's_charge": 1.72, "centre's_neighbours": [{"atoms": "In6–N5", "group": "NH₂(In), which leaves", "length_ang": 2.15, "bond_order": 0.51, "charge": -1.01, "hydrogen_bonds_accepted": 0}, {"atoms": "In6–O7", "group": "OH", "length_ang": 2.069, "bond_order": 0.52, "charge": -0.91, "hydrogen_bonds_accepted": 1, "angle_from_the_leaving_atom": 108}, {"atoms": "In6–F8", "group": "F", "length_ang": 2.031, "bond_order": 0.48, "charge": -0.7, "hydrogen_bonds_accepted": 0, "angle_from_the_leaving_atom": 112}, {"atoms": "In6–F9", "group": "F", "length_ang": 2.032, "bond_order": 0.48, "charge": -0.7, "hydrogen_bonds_accepted": 0, "angle_from_the_leaving_atom": 111}], "highest_filled_eV": -10.791, "lowest_empty_eV": -0.163, "imaginary_modes_counted_as_real_per_cm": ["11i"]}, "etchant_with_its_waters": {"molecules": "HF + H₃O⁺ + 3 H₂O", "highest_filled_eV": -12.274, "imaginary_modes_counted_as_real_per_cm": ["30i"]}}, "mechanism": "binding first: the metal takes a new group, beside its waters or in place of one, and the bond breaks afterwards", "lowest_path_found": [{"point": "the reactants' complex", "molecules": "In₂H₁₇NO₈F₂²⁺ + F⁻", "free_energy_at_25_C_kJ_per_mol": {"ωB97M-V": -125.8, "PBE0-D3(BJ)": -95.8, "r²SCAN-D4": -125.2, "LC-ωPBE-D3(BJ)": -108.2, "ωB97M-V in C-PCM": -141.8}, "energy_without_thermal_terms_by_ωB97M-V_kJ_per_mol": -211.3, "centre": "In6", "centre's_charge": 1.63, "centre's_neighbours": [{"atoms": "In6–N5", "group": "NH₂(In), which leaves", "length_ang": 2.176, "bond_order": 0.46, "charge": -0.99, "hydrogen_bonds_accepted": 0}, {"atoms": "In6–O7", "group": "OH₂", "length_ang": 2.256, "bond_order": 0.29, "charge": -0.75, "hydrogen_bonds_accepted": 0, "angle_from_the_leaving_atom": 87}, {"atoms": "In6–F8", "group": "F", "length_ang": 2.123, "bond_order": 0.36, "charge": -0.68, "hydrogen_bonds_accepted": 1, "angle_from_the_leaving_atom": 88}, {"atoms": "In6–F9", "group": "F", "length_ang": 2.048, "bond_order": 0.46, "charge": -0.71, "hydrogen_bonds_accepted": 0, "angle_from_the_leaving_atom": 168}, {"atoms": "In6–O13", "group": "OH₂", "length_ang": 2.311, "bond_order": 0.26, "charge": -0.71, "hydrogen_bonds_accepted": 0, "angle_from_the_leaving_atom": 87}, {"atoms": "In6–O14", "group": "OH₂", "length_ang": 2.263, "bond_order": 0.28, "charge": -0.73, "hydrogen_bonds_accepted": 0, "angle_from_the_leaving_atom": 105}]}, {"point": "saddle 1", "what": "Between the two ends of its descents, In6–F10 forms.", "unstable_mode_per_cm": "111i", "that_mode_mostly_changes": ["In6–F10"], "free_energy_at_25_C_kJ_per_mol": {"ωB97M-V": -101.7, "PBE0-D3(BJ)": -75.4, "r²SCAN-D4": -101.9, "LC-ωPBE-D3(BJ)": -84.1, "ωB97M-V in C-PCM": -117.9}, "energy_without_thermal_terms_by_ωB97M-V_kJ_per_mol": -193.5, "centre": "In6", "centre's_charge": 1.65, "centre's_neighbours": [{"atoms": "In6–N5", "group": "NH₂(In), which leaves", "length_ang": 2.15, "bond_order": 0.51, "charge": -0.99, "hydrogen_bonds_accepted": 0}, {"atoms": "In6–O7", "group": "OH₂", "length_ang": 2.264, "bond_order": 0.29, "charge": -0.73, "hydrogen_bonds_accepted": 0, "angle_from_the_leaving_atom": 88}, {"atoms": "In6–F8", "group": "F", "length_ang": 2.038, "bond_order": 0.48, "charge": -0.71, "hydrogen_bonds_accepted": 0, "angle_from_the_leaving_atom": 113}, {"atoms": "In6–F9", "group": "F", "length_ang": 2.101, "bond_order": 0.38, "charge": -0.67, "hydrogen_bonds_accepted": 1, "angle_from_the_leaving_atom": 93}, {"atoms": "In6–F10", "group": "F", "length_ang": 2.854, "bond_order": 0.09, "charge": -0.65, "hydrogen_bonds_accepted": 3, "angle_from_the_leaving_atom": 91}, {"atoms": "In6–O14", "group": "OH₂", "length_ang": 2.206, "bond_order": 0.32, "charge": -0.73, "hydrogen_bonds_accepted": 0, "angle_from_the_leaving_atom": 148}], "other_imaginary_modes_counted_as_real_per_cm": ["88i"]}, {"point": "intermediate 1", "what": "an intermediate with the bond whole, and a new group other than water on the metal", "molecules": "In₂H₁₅NO₇F₃⁺ + H₂O", "free_energy_at_25_C_kJ_per_mol": {"ωB97M-V": -142.8, "PBE0-D3(BJ)": -108.0, "r²SCAN-D4": -139.6, "LC-ωPBE-D3(BJ)": -120.9, "ωB97M-V in C-PCM": -163.3}, "energy_without_thermal_terms_by_ωB97M-V_kJ_per_mol": -230.0, "centre": "In6", "centre's_charge": 1.62, "centre's_neighbours": [{"atoms": "In6–N5", "group": "NH₂(In), which leaves", "length_ang": 2.178, "bond_order": 0.46, "charge": -0.99, "hydrogen_bonds_accepted": 0}, {"atoms": "In6–O7", "group": "OH₂", "length_ang": 2.311, "bond_order": 0.25, "charge": -0.73, "hydrogen_bonds_accepted": 0, "angle_from_the_leaving_atom": 86}, {"atoms": "In6–F8", "group": "F", "length_ang": 2.15, "bond_order": 0.32, "charge": -0.64, "hydrogen_bonds_accepted": 2, "angle_from_the_leaving_atom": 96}, {"atoms": "In6–F9", "group": "F", "length_ang": 2.049, "bond_order": 0.46, "charge": -0.71, "hydrogen_bonds_accepted": 0, "angle_from_the_leaving_atom": 171}, {"atoms": "In6–F10", "group": "F", "length_ang": 2.117, "bond_order": 0.37, "charge": -0.67, "hydrogen_bonds_accepted": 1, "angle_from_the_leaving_atom": 91}, {"atoms": "In6–O14", "group": "OH₂", "length_ang": 2.313, "bond_order": 0.25, "charge": -0.71, "hydrogen_bonds_accepted": 0, "angle_from_the_leaving_atom": 89}]}, {"point": "saddle 2", "what": "Between the two ends of its descents, In6–N5 breaks, H16 moves from O3 to O14 and H20 moves from O7 to N5.", "unstable_mode_per_cm": "134i", "that_mode_mostly_changes": ["N5–In6", "N5–H20"], "free_energy_at_25_C_kJ_per_mol": {"ωB97M-V": -58.6, "PBE0-D3(BJ)": -29.8, "r²SCAN-D4": -61.7, "LC-ωPBE-D3(BJ)": -36.9, "ωB97M-V in C-PCM": -75.3}, "energy_without_thermal_terms_by_ωB97M-V_kJ_per_mol": -150.0, "centre": "In6", "centre's_charge": 1.65, "centre's_neighbours": [{"atoms": "In6–N5", "group": "NH₂(In), which leaves", "length_ang": 2.997, "bond_order": 0.1, "charge": -1.01, "hydrogen_bonds_accepted": 1}, {"atoms": "In6–O7", "group": "OH₂", "length_ang": 2.266, "bond_order": 0.27, "charge": -0.74, "hydrogen_bonds_accepted": 0, "angle_from_the_leaving_atom": 60}, {"atoms": "In6–F8", "group": "F", "length_ang": 2.108, "bond_order": 0.37, "charge": -0.67, "hydrogen_bonds_accepted": 1, "angle_from_the_leaving_atom": 105}, {"atoms": "In6–F9", "group": "F", "length_ang": 2.047, "bond_order": 0.46, "charge": -0.71, "hydrogen_bonds_accepted": 0, "angle_from_the_leaving_atom": 155}, {"atoms": "In6–F10", "group": "F", "length_ang": 2.077, "bond_order": 0.4, "charge": -0.67, "hydrogen_bonds_accepted": 1, "angle_from_the_leaving_atom": 75}, {"atoms": "In6–O14", "group": "OH", "length_ang": 2.089, "bond_order": 0.49, "charge": -0.91, "hydrogen_bonds_accepted": 1, "angle_from_the_leaving_atom": 80}], "other_changing_bonds": [{"atoms": "O3–H16", "length_ang": 1.042, "bond_order": 0.62}, {"atoms": "N5–H20", "length_ang": 1.762, "bond_order": 0.12}, {"atoms": "O14–H16", "length_ang": 1.495, "bond_order": 0.21}]}, {"point": "the products' complex", "molecules": "InH₁₁NO₅⁺ + InH₆O₃F₃", "free_energy_at_25_C_kJ_per_mol": {"ωB97M-V": -157.3, "PBE0-D3(BJ)": -122.0, "r²SCAN-D4": -158.5, "LC-ωPBE-D3(BJ)": -139.8, "ωB97M-V in C-PCM": -186.8}, "energy_without_thermal_terms_by_ωB97M-V_kJ_per_mol": -230.0, "centre": "In6", "centre's_charge": 1.68, "centre's_neighbours": [{"atoms": "In6–N5", "group": "NH₃(In), which leaves", "length_ang": 6.396, "bond_order": 0, "charge": -0.81, "hydrogen_bonds_accepted": 0}, {"atoms": "In6–O7", "group": "OH₂", "length_ang": 2.178, "bond_order": 0.34, "charge": -0.77, "hydrogen_bonds_accepted": 0}, {"atoms": "In6–F8", "group": "F", "length_ang": 2.09, "bond_order": 0.38, "charge": -0.66, "hydrogen_bonds_accepted": 1}, {"atoms": "In6–F9", "group": "F", "length_ang": 2.05, "bond_order": 0.46, "charge": -0.72, "hydrogen_bonds_accepted": 0}, {"atoms": "In6–F10", "group": "F", "length_ang": 2.09, "bond_order": 0.38, "charge": -0.66, "hydrogen_bonds_accepted": 1}, {"atoms": "In6–O13", "group": "OH₂", "length_ang": 2.275, "bond_order": 0.27, "charge": -0.71, "hydrogen_bonds_accepted": 0}, {"atoms": "In6–O14", "group": "OH₂", "length_ang": 2.277, "bond_order": 0.26, "charge": -0.71, "hydrogen_bonds_accepted": 0}]}], "barrier": {"at_25_C_kJ_per_mol": {"ωB97M-V": 84.2, "PBE0-D3(BJ)": 78.3, "r²SCAN-D4": 77.9, "LC-ωPBE-D3(BJ)": 84.1, "ωB97M-V in C-PCM": 88.0}, "range_over_the_methods_kJ_per_mol": 10.1, "that_range_as_percent_of_ωB97M-V's_barrier": 12, "by_ωB97M-V_it_runs": "from intermediate 1 to saddle 2", "its_parts_by_ωB97M-V_kJ_per_mol": {"energy_in_a_vacuum": 164.0, "the_continuum": -84.0, "zero_point_energy": -0.6, "thermal_enthalpy": -4.7, "minus_T_times_entropy": 9.6}, "the_same_rise_by_the_structures'_B3LYP-D4_kJ_per_mol": 81.1}, "rates": [{"celsius": 25, "barrier_by_ωB97M-V_kJ_per_mol": 84.2, "log10_of_the_rate_per_second_with_1_mol_per_L_of_etchant_with_its_parts_together": {"ωB97M-V": -2.0, "PBE0-D3(BJ)": -0.9, "r²SCAN-D4": -0.9, "LC-ωPBE-D3(BJ)": -1.9, "ωB97M-V in C-PCM": -2.6}}, {"celsius": 80, "barrier_by_ωB97M-V_kJ_per_mol": 85.8, "log10_of_the_rate_per_second_with_1_mol_per_L_of_etchant_with_its_parts_together": {"ωB97M-V": 0.2, "PBE0-D3(BJ)": 1.1, "r²SCAN-D4": 1.1, "LC-ωPBE-D3(BJ)": 0.2, "ωB97M-V in C-PCM": -0.4}}], "net_reaction": {"about": "That bond's reaction with the neutral reagent, between separate molecules in the continuum with no explicit water, each at 1 mol/L but for water, which is pure. The form of [OH][In]([OH])(<-[OH2])[NH][In](<-[OH2])([F])[F] that is used has NH₂(In)(In) and OH(In) in place of the named form's NH(In)(In) and OH₂(In), since none was found that is clearly lower by ωB97M-V. The form of [NH2][In]([OH])([OH])<-[OH2] that is used has NH₃(In) and OH(In) in place of the named form's NH₂(In) and OH₂(In), since none was found that is clearly lower by ωB97M-V. Against eight measured equilibria, ωB97M-V's net reactions are 28 kJ/mol (109%) too favourable for the four in which HF replaces a borate's OH, and 6 (47%) off on average for the rest. Against the NBS tables (Wagman et al., J. Phys. Chem. Ref. Data 11, Suppl. 2, 1982), ωB97M-V in SMD hydrates a lone HF 14 kJ/mol (43%) too weakly, and a water 4 kJ/mol (16%) too strongly, which by itself makes the side with HF too high.", "smiles": "F + [OH][In]([OH])(<-[OH2])[NH][In](<-[OH2])([F])[F] >> [NH2][In]([OH])([OH])<-[OH2] + [OH2]->[In]([F])([F])[F]", "free_energy_at_25_C_kJ_per_mol": {"ωB97M-V": -22.2, "PBE0-D3(BJ)": -13.8, "r²SCAN-D4": -21.6, "LC-ωPBE-D3(BJ)": -21.9, "CCSD(T)": -20.2, "ωB97M-V in C-PCM": -13.7}, "energy_without_thermal_terms_by_ωB97M-V_kJ_per_mol": -3.7}, "starts_in_the_search": 10314, "series": ["MF₂(H₂O)–NHM(OH)₂(H₂O), in which what changes is the element M", "InF₂(H₂O)–NHIn(OH)₂(H₂O) with each etchant"], "structures_ang": {"the separate cluster": ["O 0.804 2.927 0.760", "In -0.358 1.436 -0.021", "O -2.125 1.765 -0.997", "O 0.964 0.552 -1.537", "N -0.626 -0.215 1.356", "In 0.046 -2.155 0.717", "O 1.174 -1.918 -1.001", "F -1.500 -3.438 0.417", "F 1.169 -3.042 2.159", "H 0.488 3.785 0.436", "H -2.077 2.602 -1.483", "H -1.624 -0.281 1.587", "H 1.851 0.950 -1.537", "H -0.151 0.016 2.237", "H 0.877 -2.516 -1.705", "H 1.088 -0.467 -1.388"], "the reactants' complex": ["O 1.592 0.565 3.024", "In 0.359 -0.673 1.495", "O -0.649 -2.062 -0.048", "O 0.097 -2.157 2.887", "N 0.644 0.910 0.058", "In -0.913 1.350 -1.397", "O 0.268 0.099 -2.857", "F -2.058 2.154 0.199", "F -2.120 2.071 -2.887", "F 1.161 -2.020 -1.770", "O 2.284 -1.586 0.554", "O -1.559 0.433 2.081", "O 0.228 3.310 -1.840", "O -2.313 -0.425 -1.289", "H 2.369 1.014 2.649", "H -0.859 -2.945 0.295", "H 1.933 0.034 3.764", "H 0.176 -1.789 3.780", "H 1.524 0.741 -0.438", "H -0.234 -0.157 -3.647", "H 0.635 -0.760 -2.458", "H 0.026 -2.174 -0.806", "H 2.547 -2.425 0.967", "H 0.793 1.775 0.588", "H 2.032 -1.810 -0.387", "H -1.839 1.115 1.402", "H -2.322 -0.152 2.215", "H 1.198 3.237 -1.849", "H -0.013 3.703 -2.696", "H -3.132 -0.229 -0.805", "H -1.854 -1.147 -0.783"], "saddle 1": ["O 1.799 0.298 3.341", "In 0.552 -0.087 1.749", "O 1.309 -2.230 1.419", "O 2.129 0.402 0.225", "N -1.122 -0.588 0.449", "In -0.831 -1.218 -1.586", "O -2.160 0.499 -2.227", "F -2.183 -2.614 -2.201", "F 0.715 -2.548 -1.079", "F 1.071 0.870 -1.997", "O -0.154 2.076 1.545", "O -0.725 2.456 -1.058", "O -0.930 -0.645 3.470", "O 0.165 -0.872 -3.524", "H 2.687 0.492 3.006", "H 1.114 -2.473 0.469", "H 2.789 -0.303 0.132", "H 1.753 0.569 -0.701", "H -1.781 0.197 0.447", "H -1.791 1.347 -1.858", "H -2.208 0.619 -3.190", "H 0.869 -2.897 1.970", "H -0.371 2.315 0.599", "H -1.622 -1.360 0.904", "H 0.509 2.719 1.843", "H 0.048 1.972 -1.466", "H -0.702 3.359 -1.410", "H -0.606 -0.365 4.343", "H -1.825 -0.274 3.393", "H 0.746 -0.123 -3.201", "H 0.753 -1.594 -3.804"], "intermediate 1": ["O 1.205 1.319 3.363", "In 0.316 0.586 1.659", "O 0.409 -1.621 2.284", "O 2.332 0.245 0.653", "N -1.002 -0.116 0.093", "In -0.262 -1.456 -1.456", "O -1.142 0.064 -2.957", "F 1.636 -0.477 -1.704", "F 0.146 -2.697 -3.035", "F 0.484 -2.807 -0.006", "O 0.312 2.598 0.559", "O -1.625 0.937 2.913", "O 0.631 1.988 -2.053", "O -2.323 -2.504 -1.503", "H -2.383 1.290 2.418", "H 1.178 -1.830 2.837", "H 2.848 -0.447 1.097", "H 2.181 -0.076 -0.282", "H -1.423 0.699 -0.362", "H 2.164 1.349 3.232", "H -1.013 -0.182 -3.888", "H 0.494 -2.178 1.454", "H 0.461 2.473 -0.419", "H -1.780 -0.597 0.556", "H 1.017 3.190 0.868", "H -0.651 0.912 -2.830", "H -1.490 1.550 3.654", "H 1.103 2.614 -2.623", "H 1.205 1.189 -1.990", "H -2.733 -2.626 -0.630", "H -2.295 -3.389 -1.903"], "saddle 2": ["O 0.157 1.970 0.481", "In 0.740 -0.120 0.999", "O -1.135 -0.429 2.127", "O 2.724 0.533 0.067", "N 0.163 -1.350 -0.631", "In -2.342 0.107 -1.392", "O -1.928 -1.946 -2.257", "F -2.252 1.935 -0.347", "F -3.993 0.477 -2.546", "F -0.885 0.840 -2.677", "O 1.499 0.942 2.845", "O 1.797 -1.793 2.148", "O 1.436 1.845 -1.931", "O -2.955 -0.779 0.397", "H 0.635 2.210 -0.349", "H -1.920 -0.572 1.456", "H 2.479 0.970 -0.789", "H 3.288 -0.223 -0.165", "H 0.229 -2.306 -0.265", "H -1.053 -1.946 -1.759", "H -1.709 -1.935 -3.204", "H -1.382 0.313 2.701", "H 2.630 -1.542 2.582", "H 0.917 -1.276 -1.321", "H 1.168 1.855 2.904", "H 2.010 -2.562 1.593", "H 1.254 0.517 3.685", "H 0.600 1.451 -2.296", "H 1.717 2.530 -2.556", "H -3.076 -1.733 0.272", "H -0.815 2.016 0.228"], "the products' complex": ["O -0.279 0.747 1.950", "In -1.907 0.866 0.356", "O -3.385 0.591 1.791", "O -1.793 -1.346 -0.128", "N -3.490 1.112 -1.257", "In 2.161 -1.652 -0.100", "O 1.999 0.487 -0.475", "F 1.174 -1.347 1.717", "F 2.609 -3.613 0.293", "F 0.423 -2.080 -1.177", "O -0.302 1.303 -0.942", "O -1.909 3.150 0.831", "O 4.185 -1.097 0.779", "O 3.331 -1.757 -2.050", "H 0.289 -0.078 1.882", "H -2.987 0.464 2.665", "H -0.923 -1.646 -0.530", "H -1.945 -1.911 0.646", "H -4.206 0.383 -1.184", "H 2.559 0.786 -1.208", "H 1.009 0.827 -0.683", "H -0.642 0.749 2.850", "H -0.524 1.064 -1.854", "H -3.097 1.056 -2.201", "H 3.002 -2.437 -2.663", "H -2.787 3.508 1.044", "H -1.570 3.703 0.107", "H 4.211 -0.201 1.157", "H 4.490 -1.689 1.488", "H 4.274 -1.956 -1.921", "H -3.970 2.013 -1.184"]}, "run_times": ["search by a learned potential (OrbMol-v2) plus a model of solvation (31 atoms): 732 s on 32 vCPUs (AMD EPYC).", "convergence of saddles, with the descents to their ends, by B3LYP-D4 in C-PCM water, in PySCF, 5 runs (31 atoms): 477 to 1,206 s each on 16 vCPUs (AMD EPYC, Intel Xeon).", "relaxation of the lowest candidates by B3LYP-D4 in C-PCM water, in PySCF, 6 runs (31 atoms): 437 to 1,054 s each on 16 vCPUs (AMD EPYC, Intel Xeon).", "search by a learned potential (OrbMol-v2) plus a model of solvation, 10 runs (11 to 31 atoms): 42 to 1,235 s each on 16 vCPUs (AMD EPYC, Intel Xeon).", "vibrations by B3LYP-D4 in C-PCM water, in PySCF, 6 runs (31 atoms): 950 to 1,562 s each on 32 vCPUs (AMD EPYC).", "def2-TZVPD single points in PySCF, in four functionals in SMD water, and in ωB97M-V also in C-PCM and a vacuum, 10 runs (31 atoms): 912 to 1,208 s each on 8 vCPUs (AMD EPYC, Intel Xeon).", "relaxation of the lowest candidates by B3LYP-D4 in C-PCM water, in PySCF (16 atoms): 458 s on 8 vCPUs (AMD EPYC).", "vibrations by B3LYP-D4 in C-PCM water, in PySCF (16 atoms): 270 s on 16 vCPUs (AMD EPYC).", "relaxation of the lowest candidates by B3LYP-D4 in C-PCM water, in PySCF, 8 runs (2 to 15 atoms): 12 to 165 s each on 4 vCPUs (AMD EPYC, Intel Xeon).", "vibrations by B3LYP-D4 in C-PCM water, in PySCF, 4 runs (2 to 15 atoms): 7 to 311 s each on 4 vCPUs (AMD EPYC).", "search by a learned potential (OrbMol-v2) plus a model of solvation, 2 runs (2 to 7 atoms): 11 to 128 s each on 4 vCPUs (AMD EPYC).", "def2-TZVPD single points in PySCF, in four functionals in SMD water, and in ωB97M-V also in C-PCM and a vacuum, 5 runs (2 to 16 atoms): 11 to 333 s each on 4 vCPUs (AMD EPYC, Intel Xeon)."]}